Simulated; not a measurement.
{"formula": "ScCoP", "space_group": "P2_1/m", "property": "magnetic ground state among collinear orders", "method": {"name": "r²SCAN", "program": "dft", "known_error": "On metals of V to Ni other than oxides and halides in our tests, it told rightly whether a magnet has a net moment or is an antiferromagnet in 82 of 96, made strong magnets' net moments 14% too large on average, and gave moments to 13 of 22 that have no magnetic order. Its competing phases and elements may have used any of our builds. Put on one zero, their energies agreed within 0.13 meV per atom in nine of ten, but about one magnetic run in fifty ended in another state."}, "notes": ["The moments are spins alone, and a site's is that within a sphere whose radius is about 0.4 of its atom's shortest bond.", "A label such as Sc1 counts that element's sites, in the structure's order.", "Moments that are too large can reverse the polarisation's sign, as they do in iron.", "r²SCAN puts the magnetic metals Cr, Fe and Co too low in energy beside many of their compounds, so one that has been made can seem unstable, most of all where that element is among its competing phases.", "In our tests r²SCAN made most magnetic metals' net moments too large, a few by over half. A weak moment can be several times too large, and even a large one may not be real."], "caution": "Some of these results are doubtful; see the notes after them.", "structure": {"cell": {"a": 6.209, "b": 3.727, "c": 10.645, "beta": 89.93}, "sites": [["Sc", "2e", 0.0108, 0.25, 0.2026], ["Sc", "2e", 0.5108, 0.25, 0.1256], ["Sc", "2e", 0.6589, 0.25, 0.4231], ["Co", "2e", 0.0118, 0.25, 0.5873], ["Co", "2e", 0.1502, 0.25, 0.961], ["Co", "2e", 0.6521, 0.25, 0.7056], ["P", "2e", 0.2239, 0.25, 0.4092], ["P", "2e", 0.2771, 0.25, 0.75], ["P", "2e", 0.7809, 0.25, 0.9263]], "relaxed_in": "r²SCAN", "starting_structure": "a calculated one from the Alexandria database"}, "values": {"magnetic_order": "ferromagnetic", "kind_of_order_is_decided_in_this_method": true, "net_moment_μB_per_formula_unit": 0.76, "magnetisation_T": 0.22, "site_moments_μB": {"Sc1": -0.07, "Sc2": -0.06, "Sc3": -0.1, "Co1": 0.99, "Co2": 0.89, "Co3": 0.89, "P3": 0.04}, "spin_polarisation_at_fermi_level_percent": -41, "list_of_orders": [{"order": "parallel spins", "energy_meV_per_magnetic_atom": 0}, {"order": "spins opposed in none of the Co1–Co3 pairs at 2.56 Å, none of the Co1–Co1 pairs at 2.64 Å, all of the Co1–Co2 pairs at 4.07 Å and all of the Co2–Co3 pairs at 4.13 Å", "energy_meV_per_magnetic_atom": 17.2}, {"order": "spins opposed in none of the Co1–Co3 pairs at 2.56 Å, none of the Co1–Co1 pairs at 2.64 Å, none of the Co1–Co2 pairs at 4.07 Å and half of the Co2–Co3 pairs at 4.13 Å", "energy_meV_per_magnetic_atom": 21}, {"order": "spins opposed in all of the Co1–Co3 pairs at 2.56 Å, all of the Co1–Co1 pairs at 2.64 Å, all of the Co1–Co2 pairs at 4.07 Å and none of the Co2–Co3 pairs at 4.13 Å (0.4 to 0.9 μB on Co)", "energy_meV_per_magnetic_atom": 36}]}, "ground_state": {"method": "r²SCAN", "program": "dft", "energy_above_hull_meV_per_atom": 25}, "notes_on_the_results": {"notes": ["By their coarse meshes of k-points, the list's energies can be several meV off.", "The polarisation is averaged over about 0.1 eV, and is negative since it favours the minority spin.", "The crystal lies 25 meV per atom above another structure of this formula, one from the Materials Project in space group Pnma.", "This is the lowest state found from 34 collinear starts. The list's distances and energies, per Co, are from rougher runs with fewer k-points, on the structure relaxed from parallel spins. With the two compared states relaxed and with the full k-points, the best other state lies 17.2 meV per Co higher. The list leaves out further states, from +30 up."]}}